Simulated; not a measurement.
{"formula": "FeCo5Pt6", "space_group": "Immm", "property": "plasma frequency and Fermi velocity", "method": {"name": "r²SCAN", "program": "The DFT code and BoltzTraP2 26.3.1", "known_error": "In our tests on 28 metals, its plasma frequencies missed the measured ones by 13% in the median and were mostly too high, most of all in the magnets Fe and FeSn, at 1.7 and 2.6 times the measured."}, "notes": ["BoltzTraP2 interpolated the bands from 12423 irreducible k-points. The sums over the Fermi surface are at 300 K, without spin–orbit coupling. The plasma frequency is Drude's, unscreened. All electrons are taken to have one mean free path λ, which isn't calculated. Correlations that make electrons heavier are left out.", "These are the figures of the magnetic order that is given, and can change much with that order.", "The remaining notes are on the crystal's structure and ground state.", "r²SCAN puts the magnetic metals Cr, Fe and Co too low in energy beside many of their compounds, so one that has been made can seem unstable, most of all where that element is among its competing phases.", "r²SCAN can give a metal moments that are too large, or that the real one lacks, and can choose the wrong order."], "values": {"plasma_frequency_eV": 6.07, "rms_fermi_velocity_1e5_m_per_s": 5.15, "resistivity_times_mean_free_path_1e-16_ohm_m2": 9.68, "lowest_plasma_frequency_eV": 5.7, "highest_plasma_frequency_eV": 6.35, "resistivity_times_mean_free_path_along_best_axis_1e-16_ohm_m2": 8.58, "resistivity_times_mean_free_path_along_worst_axis_1e-16_ohm_m2": 10.8, "spin_polarisation_of_current_percent": 66}, "structure": {"cell": {"a": 3.762, "b": 7.461, "c": 11.526}, "sites": [["Fe", "2a", 0, 0, 0], ["Co", "2d", 0.5, 0, 0.5], ["Co", "4i", 0, 0, 0.3344], ["Co", "4j", 0.5, 0, 0.1689], ["Pt", "4h", 0, 0.2497, 0.5], ["Pt", "8l", 0, 0.2497, 0.1667]], "relaxed_in": "r²SCAN", "starting_structure": "a calculated one from the Alexandria database"}, "ground_state": {"method": "r²SCAN", "program": "dft", "energy_above_hull_meV_per_atom": 11, "magnetic_order": "ferromagnetic"}, "notes_on_the_results": {"notes": ["The plasma frequency is 6.35 eV along a, 6.13 along c and 5.70 along b, with a root mean square of 6.07.", "The resistivity times λ is 8.58 × 10⁻¹⁶ Ω m² along a, 9.91 along c and 10.8 along b, with a harmonic mean of 9.68.", "The mean plasma frequency is 5.53 eV for the majority spin and 2.50 eV for the minority spin, which add in squares. In these sums the two spins have 0.14 and 0.57 states per eV and atom, with root-mean-square velocities of 10.4 and 2.38 × 10⁵ m/s. With one relaxation time, the current's spin polarisation is 66%, in favour of the majority spin."]}, "run_times": {"this_property": ["r²SCAN single point with band energies, 67 runs (12 atoms, 648 k-points, spin-polarised): from 36 s (bands at 318 k-points) to 2.0 min (bands at 303 k-points) on 16 vCPUs, summing to 60 min.", "BoltzTraP2, band interpolation and Boltzmann transport, 4 runs (12 atoms): from 28 s (20 bands, 524 irreducible k-points) to 76 s (20 bands, 1,513 irreducible k-points) on 4 vCPUs (AMD EPYC), summing to 2.9 min.", "BoltzTraP2, band interpolation and Boltzmann transport, 2 runs (12 atoms, 20 bands): 1.7 min (4,246 irreducible k-points) and 11 min (12,423 irreducible k-points) on 32 vCPUs (Intel Xeon).", "Together these used 23 vCPU-hours."]}}